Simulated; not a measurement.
{"formula": "ZnGeO3", "space_group": "C2/c", "property": "lattice thermal conductivity", "of": {"temperature_K": 600}, "method": {"name": "the phonons' Boltzmann equation with three-phonon, four-phonon and isotope scattering, and wave-like tunnelling between branches, on forces from r²SCAN", "program": "The DFT code, phono3py 4.13 and FourPhonon 1.3, with our own scripts for the force constants", "known_error": "In our test of r²SCAN near 300 K on 7 crystals with such strongly damped phonons, it was typically a factor of 1.4 from the measured value, and mostly too low."}, "notes": ["The crystal is taken as perfectly ordered, and any mixing of its elements on one kind of site, as in a solid solution, would usually lower the conductivity, and greatly if their masses differ widely.", "The conductivity is a mean over directions, for the perfect lattice as it is at 0 K, whether or not that survives to this temperature.", "The force constants were fitted to the forces in 70 randomly displaced supercells, with Born charges found by perturbation theory with r²SCAN.", "The strongest bonds set the cubic forces' share, which says little of a loosely held atom.", "The carriers' medians are weighted by the heat that each mode carries, and that of the free path needn't be the product of the other two. These medians follow whichever modes still carry the heat, so more scattering can raise them.", "Branches are counted from the lowest at each wavevector.", "The phonons' mesh has 350 wavevectors, and a listed mode's share of the heat is that of all its equivalent wavevectors together. The modes nearest Γ also stand for the longer waves that the mesh misses, so their shares, and those of the lowest frequencies, depend on the mesh. The four-phonon rates are sampled at random, so the lifetime and share of a mode that is scattered mostly that way can be far off.", "Tunnelling between branches is in the conductivity, and is left out of the shares of the heat and of the medians.", "An element's sites are numbered in the order in which the structure lists them.", "Wavevectors q are in the reciprocal axes of the conventional cell.", "The remaining notes are on the crystal's structure and ground state.", "The gap in r²SCAN is typically 20 to 30% too narrow, by our tests."], "caution": "Some of these results are doubtful; see the notes after them.", "structure": {"cell": {"a": 9.75, "b": 9.071, "c": 5.186, "beta": 102.93}, "sites": [["Zn", "4e", 0, 0.0948, 0.25], ["Zn", "4e", 0, 0.7357, 0.25], ["Ge", "8f", 0.1997, 0.4074, 0.2804], ["O", "8f", 0.1165, 0.0895, 0.6337], ["O", "8f", 0.117, 0.2567, 0.1129], ["O", "8f", 0.1411, 0.4332, 0.5813]], "relaxed_in": "r²SCAN", "starting_structure": "a calculated one from the Alexandria database"}, "values": {"conductivity_W_per_m_K": 2.3, "conductivity_by_axis_W_per_m_K": {"a": 2.1, "b": 1.9, "c": 2.6}, "principal_conductivities_W_per_m_K": [1.7, 1.9, 3.4], "isotopically_pure_conductivity_W_per_m_K": 2.3, "conductivity_in_100_nm_grains_W_per_m_K": 2.0, "conductivity_by_axis_within_one_100_nm_grain_W_per_m_K": {"a": 1.8, "b": 1.5, "c": 2.4}, "frequency_below_which_heat_is_carried_in_100_nm_grains_cm-1": {"50%": 66, "90%": 283}, "percent_of_heat_by_the_lowest_three_branches_in_100_nm_grains": 66, "lattice_thermal_diffusivity_mm2_per_s": 0.69, "isochoric_heat_capacity_MJ_per_m3_K": 3.39, "heat_carriers": {"median_free_path_nm": 13, "median_speed_km_per_s": 3.1, "median_lifetime_ps": 3.3, "percent_of_heat_capacity_that_carries_half_the_heat": 0.45}, "frequency_below_which_heat_is_carried_cm-1": {"50%": 59, "90%": 251}, "percent_of_heat_by_frequency_cm-1": {"0 to 50": 42, "50 to 100": 33, "100 to 150": 7, "150 to 200": 6, "200 to 250": 3, "250 to 300": 3, "300 to 350": 1, "350 to 400": 1, "over 400": 5}, "percent_of_heat_by_branch": {"1": 16, "2": 37, "3": 19, "4": 2, "5": 1, "6": 1, "7 to 60": 24}, "modes_that_carry_the_most_heat": [{"branch": 2, "at": "q = (0, 1/5, 0)", "equivalent_wavevectors": 2, "frequency_cm-1": 29, "speed_km_per_s": 3.8, "lifetime_ps": 46, "percent_of_heat": 7.2}, {"branch": 3, "at": "q = (1/5, 0, 0)", "equivalent_wavevectors": 2, "frequency_cm-1": 45, "speed_km_per_s": 6.3, "lifetime_ps": 14, "percent_of_heat": 5.3}, {"branch": 2, "at": "q = (1/5, 1/5, 0)", "equivalent_wavevectors": 4, "frequency_cm-1": 32, "speed_km_per_s": 3.1, "lifetime_ps": 24, "percent_of_heat": 4.4}, {"branch": 2, "at": "q = (0, 0, 1/7)", "equivalent_wavevectors": 2, "frequency_cm-1": 34, "speed_km_per_s": 3.6, "lifetime_ps": 14, "percent_of_heat": 2.5}, {"branch": 3, "at": "q = (1/5, 1/5, 0)", "equivalent_wavevectors": 4, "frequency_cm-1": 60, "speed_km_per_s": 5.9, "lifetime_ps": 3.7, "percent_of_heat": 2.4}, {"branch": 2, "at": "q = (0, 1/5, 1/7)", "equivalent_wavevectors": 4, "frequency_cm-1": 38, "speed_km_per_s": 3.2, "lifetime_ps": 10, "percent_of_heat": 2.3}, {"branch": 3, "at": "q = (0, 1/5, 0)", "equivalent_wavevectors": 2, "frequency_cm-1": 40, "speed_km_per_s": 5.3, "lifetime_ps": 7.3, "percent_of_heat": 2.2}, {"branch": 3, "at": "q = (0, 0, 1/7)", "equivalent_wavevectors": 2, "frequency_cm-1": 63, "speed_km_per_s": 6.5, "lifetime_ps": 3.4, "percent_of_heat": 2.0}], "heat_capacity_weighted_anharmonic_linewidth_percent_of_frequency": 5.8, "cubic_forces_at_classical_thermal_displacements_percent_of_harmonic": 21, "four_phonon_percent_of_heat_carrying_phonons_scattering": 21, "tunnelling_percent_of_conductivity": 29}, "ground_state": {"method": "r²SCAN", "program": "dft", "energy_above_hull_meV_per_atom": 35, "magnetic_order": "none"}, "notes_on_the_results": {"notes": ["The direction of the lowest principal value lies 29° from a.", "The conductivity would be 21% higher without four-phonon scattering, and 1% lower in the relaxation-time approximation.", "Our own correction for the longest sound waves, which phono3py's mesh samples poorly, gives 12% of the conductivity.", "The grains' walls are taken to scatter every phonon. The conductivity in grains includes 0.67 W/(m K) of tunnelling, which was calculated again with the walls' scattering added to the modes' widths. The values by axis within one grain include tunnelling.", "Tunnelling isn't calculated again for the mean values without four-phonon scattering and with one isotope of each element, but is held at 0.67 W/(m K).", "By the fitted force constants, the lowest optical mode at Γ is 93 cm⁻¹, with 67% of its kinetic energy on Zn (58% on Zn2) and 26% on Ge; and the lowest mode of the waves that double the cell, at q = (1/2, 1/2, 0), is 57 cm⁻¹, moving the atoms mostly along c, with 40% of its kinetic energy on Ge, 38% on Zn (24% on Zn2 and 13% on Zn1) and 22% on O (10% on O3). A mode can be low because its atoms are heavy, so these shares needn't show which atom is held most loosely.", "At 600 K its phonons are strongly damped. Heat then also shifts their frequencies, which is left out, and can change the value by a third or more.", "A separate calculation of its harmonic spectrum, by frozen waves, found no imaginary mode at its own wavevectors.", "The remaining notes are on the crystal's structure and ground state.", "The crystal's relaxation moved far from the starting structure.", "Another structure of this formula, one from the Materials Project in space group R-3, lies 19 meV per atom below the crystal."]}, "run_times": {"this_property": ["Drawing of randomly displaced supercells: 3 s on 4 vCPUs (AMD EPYC).", "r²SCAN single point, 68 runs: from 6 s (60 atoms, 2×2×2 k-mesh) to 21 s (100 atoms, 2×2×2 k-mesh) on 16 vCPUs (AMD EPYC), summing to 13 min.", "r²SCAN single point, 6 runs: from 17 s (60 atoms, 6 k-points) to 20 s (100 atoms, 2 k-points) on 4 vCPUs (AMD EPYC), summing to 1.9 min.", "r²SCAN DFPT permittivity and Born charges with their ground state (20 atoms, 75 k-points, further k-points of its own for the field's response): 33 s on 16 vCPUs (AMD EPYC).", "phono3py and FourPhonon, phonon Boltzmann transport with three-phonon scattering and randomly sampled four-phonon processes, after a fit of force constants to given forces (20 atoms, 350 three-phonon q-points): 6.3 min on 16 vCPUs (AMD EPYC).", "Together these used 5.5 vCPU-hours."]}}